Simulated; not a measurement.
{"formula": "FeCl2", "space_group": "C2/m", "property": "magnetic ground state among collinear orders", "method": {"name": "r²SCAN+U+rVV10 (U = 2.5 eV on Fe)", "program": "dft", "known_error": "On oxides and halides with a U in our tests, it told rightly whether a magnet has a net moment or is an antiferromagnet in 158 of 184, missed measured ordered moments by 0.3 μB on average, and gave an order to 10 of 11 that really have none. Its competing phases and elements may have used one too. Put on one zero, their energies agreed within 0.13 meV per atom in nine of ten, but about one magnetic run in fifty ended in another state."}, "notes": ["The moments are spins alone, and a site's is that within a sphere whose radius is about 0.4 of its atom's shortest bond.", "In our tests on five chlorides and bromides, the gap in r²SCAN with a U was up to 1.5 eV too narrow.", "With a U, an order of the d orbitals can distort a crystal far more than it really does."], "caution": "Some of these results are doubtful; see the notes after them.", "structure": {"cell": {"a": 6.283, "b": 3.543, "c": 6.211, "beta": 110.33}, "sites": [["Fe", "2a", 0, 0, 0], ["Cl", "4i", 0.2529, 0, 0.7629]], "relaxed_in": "r²SCAN+U+rVV10 (U = 2.5 eV on Fe)", "starting_structure": "a calculated one from the Materials Project"}, "values": {"magnetic_order": "antiferromagnetic", "kind_of_order_is_decided_in_this_method": true, "net_moment_μB_per_formula_unit": 0.0, "site_moments_μB": {"Fe": [3.62, -3.62], "Cl": [0.09, -0.09]}, "list_of_orders": [{"order": "the ground state's order (spins opposed in none of the Fe–Fe pairs at 3.54 Å, half at 6.17 Å and all at 6.21 Å)", "energy_meV_per_magnetic_atom": -0.7}, {"order": "spins opposed in half of the Fe–Fe pairs at 3.54 Å, 3/4 at 6.17 Å and half at 6.21 Å", "energy_meV_per_magnetic_atom": -0.1}, {"order": "parallel spins", "energy_meV_per_magnetic_atom": 0}, {"order": "spins opposed in all of the Fe–Fe pairs at 3.54 Å, half at 6.17 Å and none at 6.21 Å", "energy_meV_per_magnetic_atom": 1.7}]}, "measured": ["The measured magnetic order is antiferromagnetic, with ferromagnetic layers stacked antiparallel along c, at low temperature, for the crystal whose published structure has space group R-3m (quoted by Pleimling and Selke, arXiv:cond-mat/9704065, 1997).", "The measured ordered moment of its Fe atoms is 4.5 μB, for the crystal whose published structure has space group R-3m (quoted by McGuire, arXiv:1704.08225, 2017).", "A real order can be non-collinear, or repeat over a longer distance than any of the few arrangements that are calculated.", "An ordered moment that is measured by neutrons includes the orbital part, and in an antiferromagnet is lowered by zero-point fluctuations of the spins, while a calculated one is the spin within a sphere.", "Measured on FeCl2 (R-3m): saturation moment per atom 1.467 μB (single crystal, in a saturating field, 4.2 K, saturation magnetisation above the metamagnetic transition)."], "ground_state": {"method": "r²SCAN+U+rVV10", "program": "dft", "energy_above_hull_meV_per_atom": 0}, "notes_on_the_results": {"notes": ["By their coarse meshes of k-points, the list's energies can be several meV off.", "The crystal's relaxation began in space group R-3m with 3 atoms in the primitive cell, and didn't keep that symmetry.", "Learned potentials relaxed some other structures of this formula and put them higher, and DFT didn't calculate them, so one may still be lower.", "Spins are parallel out to 3.61 Å, and opposed in half of the Fe–Fe pairs at 6.17 Å and in all at 6.21 Å. The spins form alternating (001) layers, 5.8 Å apart.", "This is the lowest state found from ten collinear starts. The list's distances and energies, per Fe, are from rougher runs with fewer k-points, on the structure relaxed from parallel spins. With the two compared states relaxed and with the full k-points, this state lies 0.7 meV per Fe below parallel spins. The list leaves out further states, from +1.9 up.", "The electrons with a U may settle in several states, and this is the lowest that a search found in this cell. The orbitals with a U have less symmetry than the starting structure, and the atoms were free to follow. A run that starts from free atoms' orbitals, with high parallel spins, ends instead in a metal. That lies 207 meV per atom above the lowest state that a search of the orbitals finds, with both on a starting guess that a learned potential had relaxed and DFT hadn't."]}}